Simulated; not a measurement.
{"formula": "FeCl3", "space_group": "R-3", "property": "infrared spectrum", "method": {"name": "r²SCAN+U+rVV10 (U = 2.5 eV on Fe), from the harmonic vibrations at Γ and the Born charges, with those charges from Berry phases, and with the electronic permittivity in HSE06", "program": "dft", "known_error": "In our tests of r²SCAN on 200 measured infrared and Raman lines of 41 crystals, half of the frequencies were within 1.6% and nine in ten within 7%, soft ones worst, but no intensity was compared with a measurement; none of those tests was on a magnet."}, "notes": ["In our tests HSE06's electronic permittivity was 5% below the measured one in MnO, and 7 to 25% below PBEsol+U's in four oxides.", "By symmetry, the optical modes are 4Ag + 4Eg, seen in Raman spectra alone; and 3Au + 3Eu, seen in infrared spectra alone.", "Only a few kinds of bond are examined in naming a mode's motion, so it may also stretch others.", "The lines are at their harmonic, transverse frequencies. Stability away from Γ wasn't calculated. Intensities are areas, averaged over directions and for a mole of the formula as it's written. A relative one has the largest as 100, and is null where symmetry forbids the line. Brackets give the direction of the field that is absorbed. Only the main shares of the kinetic energy are given.", "The remaining notes are on the crystal's structure and ground state.", "In our tests on five chlorides and bromides, the gap in r²SCAN with a U was up to 1.5 eV too narrow.", "r²SCAN+U+rVV10 can choose the wrong magnetic order, or give one to a crystal that really has none."], "values": {"infrared_active_lines": 6, "strongest_line_cm-1": 246, "its_intensity_km_per_mol": 448, "total_intensity_km_per_mol": 966, "highest_polar_longitudinal_frequency_cm-1": 346, "lines": [{"frequency_cm-1": 101, "symmetry": "Eg", "relative_intensity": null, "raman_active": true, "kinetic_energy": "Cl 100%"}, {"frequency_cm-1": 106, "symmetry": "Ag", "relative_intensity": null, "raman_active": true, "kinetic_energy": "Fe 85%"}, {"frequency_cm-1": 117, "symmetry": "Au (∥ c)", "relative_intensity": 0, "raman_active": false, "kinetic_energy": "Cl 94%"}, {"frequency_cm-1": 143, "symmetry": "Eu (⊥ c)", "relative_intensity": 49, "raman_active": false, "kinetic_energy": "Cl 72%, Fe 28%"}, {"frequency_cm-1": 145, "symmetry": "Ag", "relative_intensity": null, "raman_active": true, "kinetic_energy": "Cl 100%"}, {"frequency_cm-1": 173, "symmetry": "Eg", "relative_intensity": null, "raman_active": true, "kinetic_energy": "Fe 62%, Cl 38%"}, {"frequency_cm-1": 192, "symmetry": "Eg", "relative_intensity": null, "raman_active": true, "kinetic_energy": "Cl 98%"}, {"frequency_cm-1": 216, "symmetry": "Eu (⊥ c)", "relative_intensity": 46, "raman_active": false, "kinetic_energy": "Cl 96%"}, {"frequency_cm-1": 246, "symmetry": "Eu (⊥ c)", "relative_intensity": 100, "raman_active": false, "kinetic_energy": "Cl 66%, Fe 34%", "motion": "stretches Fe–Cl"}, {"frequency_cm-1": 253, "symmetry": "Ag", "relative_intensity": null, "raman_active": true, "kinetic_energy": "Cl 85%", "motion": "stretches Fe–Cl"}, {"frequency_cm-1": 285, "symmetry": "Ag", "relative_intensity": null, "raman_active": true, "kinetic_energy": "Cl 100%"}, {"frequency_cm-1": 289, "symmetry": "Au (∥ c)", "relative_intensity": 0, "raman_active": false, "kinetic_energy": "Cl 100%"}, {"frequency_cm-1": 310, "symmetry": "Eg", "relative_intensity": null, "raman_active": true, "kinetic_energy": "Cl 65%, Fe 35%", "motion": "stretches Fe–Cl"}, {"frequency_cm-1": 323, "symmetry": "Au (∥ c)", "relative_intensity": 21, "raman_active": false, "kinetic_energy": "Fe 59%, Cl 41%", "motion": "stretches Fe–Cl"}]}, "structure": {"cell": {"a": 6.071, "c": 17.353}, "sites": [["Fe", "6c", 0, 0, 0.1665], ["Cl", "18f", 0.0006, 0.3556, 0.4212]], "relaxed_in": "r²SCAN+U+rVV10 (U = 2.5 eV on Fe)", "starting_structure": "a measured one from the Crystallography Open Database"}, "ground_state": {"method": "r²SCAN+U+rVV10", "program": "dft", "energy_above_hull_meV_per_atom": 0, "magnetic_order": "antiferromagnetic"}, "notes_on_the_results": {"notes": ["The Born charges, as means over directions and each element's atoms, are 3.18 for Fe and −1.06 for Cl. A line's dipole needn't follow from the mean Born charges, since their principal values run from 1.81 to 3.86 for Fe and from −1.96 to −0.36 for Cl."]}, "run_times": {"this_property": ["r²SCAN+U+rVV10 finite-difference Γ-point phonons with their ground state (16 atoms, 49 k-points, spin-polarised): 2.1 min on 16 vCPUs (AMD EPYC).", "r²SCAN+U+rVV10 single point with Berry-phase polarisation, 9 runs (16 atoms, 5×5×5 k-mesh, spin-polarised): 11 to 40 s each on 16 vCPUs (AMD EPYC), summing to 5.1 min.", "HSE06 single point (16 atoms, 16 k-points, spin-polarised): 32 s on 16 vCPUs (AMD EPYC).", "HSE06 DFPT permittivity and Born charges with their ground state (16 atoms, 16 k-points, further k-points of its own for the field's response, spin-polarised): 3.3 min on 32 vCPUs (AMD EPYC).", "Together these used 3.8 vCPU-hours."]}}